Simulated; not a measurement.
{"formula": "PtS2", "space_group": "P-3m1", "property": "point defect", "of": {"defect": "Se on S's site"}, "method": {"name": "r²SCAN+rVV10 supercell at one k-point, searched from several starting structures in PBEsol, corrected for its size, and set against HSE06's band edges", "program": "VASP 6.6.1, with our DFT code for the band edges and the permittivity, and pydefect 0.10.1 for the correction", "known_error": "This sort of defect wasn't checked systematically, but donors' levels deeper than 0.1 eV were 0.4 eV from measured ones on average, and anion vacancies' 0.6 eV; formation energies were 0.5 eV off for Schottky and Frenkel pairs, nearly all in halides, and a like calculation of neutral oxygen vacancies was 0.8 eV off."}, "notes": ["Charges from +2 to −2 were calculated, in a supercell of 54 atoms whose images lie 10.7 Å apart. There, at one mean-value k-point, away from Γ, VASP relaxed twelve defect structures with PBEsol, and then, with r²SCAN+rVV10, the best at each charge that the defect held. A relaxation stops, often at its first step in the second functional, once it is predicted to gain under 4 meV more in the first or 8 meV in the second, and that gain is counted. One that runs out of steps may have up to 50 meV left. The size correction (after Kumagai and Oba) uses a static permittivity of 9.9 to 19.4 by axis.", "An electron that might trap itself beside it wasn't sought. Only the nearest neighbours are listed, so longer bonds may be left out."], "caution": "The crystal's structure or ground state is in some doubt; see the notes after the results.", "structure": {"cell": {"a": 3.552, "c": 5.127}, "sites": [["Pt", "1a", 0, 0, 0], ["S", "2d", "1/3", "2/3", 0.2391]], "relaxed_in": "r²SCAN+rVV10", "starting_structure": "a measured one from the Crystallography Open Database"}, "values": {"host_band_gap_eV": 1.22, "stable_charges": [0], "transition_levels": [], "formation_energy_with_fermi_level_at_valence_band_top_eV": {"0": 0.02}, "formation_energy_with_fermi_level_in_mid_gap_eV": 0.02, "growth_for_these_energies": {"favours_the_defect": "most", "chemical_potentials_from_elements_at_0_K_eV": {"Se": 0.0, "S": 0.0}, "in_equilibrium_with": ["solid PtSe₂ from the Materials Project"]}}, "ground_state": {"method": "r²SCAN+rVV10", "program": "our DFT code", "energy_above_hull_meV_per_atom": 0, "magnetic_order": "none"}, "notes_on_the_results": {"notes": ["Aligned by the mean electrostatic potential, HSE06's valence-band top lies 0.21 eV below r²SCAN+rVV10's, and its conduction-band bottom 0.23 eV above r²SCAN+rVV10's, whose gap is 0.77 eV with the supercell's settings. These values leave out spin–orbit coupling, which widens the ground state's gap by 0.05 eV. Unless it is said below, a deep level stays put while those edges move, so its depth changes by that edge's shift.", "The defect is neutral at every Fermi level, with no level in the gap.", "At a charge of 0, it has 3 Pt at 2.49 Å, where S had 3 Pt at 2.39 Å.", "The remaining notes are on the crystal's structure and ground state.", "At its size, the gap in r²SCAN+rVV10 is typically 20 to 40% too narrow, by our tests, and can be under half the real one."]}, "run_times": {"this_property": ["Our DFT code, r²SCAN single point, 2 runs (3 atoms): 2 s (240 k-points) and 7 s (864 k-points) on 4 vCPUs (Intel Xeon).", "Our DFT code, r²SCAN single point with band energies, 4 runs (3 atoms): from 2 s (384 k-points, bands at 4 k-points) to 11 s (450 k-points, bands at 232 k-points) on 4 vCPUs, summing to 23 s.", "Our DFT code, HSE06 single point with band energies (3 atoms, 288 k-points, bands at 3 k-points): 16 s on 16 vCPUs (AMD EPYC).", "Our DFT code, HSE06 single point (3 atoms, 288 k-points): 7 s on 16 vCPUs (AMD EPYC).", "Our DFT code, r²SCAN DFPT Γ-point phonons, permittivity and Born charges with their ground state (3 atoms, 450 k-points, 576-point k-mesh for the field's response in a reduced basis): 79 s on 4 vCPUs (AMD EPYC).", "pydefect, finite-size charge corrections, 11 runs: 2 to 3 s each on 4 vCPUs (Intel Xeon), summing to 23 s.", "Its runs, timed or not, include those on the perfect crystal, and any on an element, but not those behind its hull of competing phases."]}}